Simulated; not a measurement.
{"formula": "CoRu3Al4", "space_group": "I4/mmm", "property": "a calculation that gave no result", "of": {"calculation": "the spins' linear response", "settings": {"transition": "Néel", "functional": "r2SCAN"}}, "method": {"name": "the spins' linear response, for the crystal as relaxed in r²SCAN", "program": "dft"}, "notes": ["The remaining notes are on the crystal's structure and ground state.", "r²SCAN puts the magnetic metals Cr, Fe and Co too low in energy beside many of their compounds, so one that has been made can seem unstable, most of all where that element is among its competing phases."], "caution": "The crystal's structure or ground state is in some doubt; see the notes after the results.", "structure": {"cell": {"a": 4.169, "c": 11.846}, "sites": [["Co", "2a", 0, 0, 0], ["Ru", "2b", 0, 0, 0.5], ["Ru", "4e", 0, 0, 0.2493], ["Al", "8g", 0, 0.5, 0.1232]], "relaxed_in": "r²SCAN", "starting_structure": "a calculated one from the Alexandria database"}, "ground_state": {"method": "r²SCAN", "program": "dft", "energy_above_hull_meV_per_atom": 7, "magnetic_order": "antiferromagnetic"}, "notes_on_the_results": {"notes": ["The calculation in r²SCAN gave no ordering temperature. The response couldn't be completed, as happens where a moment dies on the finer mesh or the state is unstable, so there are no values.", "The remaining notes are on the crystal's structure and ground state.", "Only some starts reach its moments, and DFT often gives such a metal moments that the real one lacks, so this one's may not be real."]}, "run_times": {"this_calculation": ["r²SCAN single point (16 atoms, 100 k-points, spin-polarised, light settings): 7 s on 16 vCPUs (AMD EPYC).", "r²SCAN single point with exchange couplings, stopped by an error (16 atoms, 480 k-points, spin-polarised): 2.1 min on 16 vCPUs (AMD EPYC).", "Together these used 36 vCPU-minutes."]}}